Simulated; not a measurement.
{"material": "amorphous Ti₀.₆B₀.₄O₁.₈ on GaN", "family": "amorphous insulators on GaN and silicon carbide", "design": {"channel": "GaN", "host": "Ti", "guest": "B", "share": 0.4, "nitrogen": 0}, "what": "one periodic stack of amorphous Ti₀.₆B₀.₄O₁.₈ and GaN(0001), with two interfaces", "formula": "Ga120Ti24B16H18N120O81", "method": "Quenched from the melt with the learned potential PET-MAD, and partly relaxed in r²SCAN with the channel's inner planes held. The barriers use this stack's line-up, HSE06 edges for the channel, and dielectric-dependent PBE0 edges for the vibrating glass. The channel is two mirrored halves, whose backs are capped with hydrogen and face each other across a gap.", "check_against_measurements": {"summary": "Barriers for holes were compared with 18 photoemission values from three groups, mostly of simple oxides on GaN. A change of insulator within one group's values was 0.63 eV off, against 1.03 eV for predicting no change, but among the metal oxides alone it was hardly better than predicting no change. Barriers for electrons failed the same check (1.6 eV off, no better than no change), and oxynitrides, the interface's own dipole and the other properties are unchecked.", "properties": {"barrier for holes": {"bar": "missed, with an error in a change of 0.63 eV, where 0.5 was allowed and predicting no change gives 1.03", "least_change_taken_as_resolved": "0.65 eV"}}, "failed": {"barrier for electrons": "an error in a change of 1.63 eV, against a bar of 0.50 and 1.60 for predicting no change"}}, "known_limit": "Against 12 measured cases on GaN and SiC, ten of this method's conduction edges were within about 0.8 eV, as often high as low. MgO's was about 3 eV too low, and that of an oxide of Al and Ti 1.5 eV too high. So a change in the barrier for electrons between insulators was no better than predicting none.", "caveats": ["By our own rule, a cell is partly crystallised if its cations' strongest Bragg peak is over half a perfect crystal's. Glassy ones have 0.15 to 0.4 of it, and some lie between.", "The hybrid's gaps of these glasses can miss those of real films by about 2 eV either way. Silica's is 9.9 eV against a measured 8.9 (Afanas'ev and Stesmans, 2000), and MgO's barriers on GaN are 2.3 eV for holes and 0.1 for electrons, against a measured 1.2 and 2.8 (Supardan and colleagues, 2019)."], "against_photoemission": "This very pair wasn't compared. In the check's TiO₂ on GaN, the insulator's conduction edge over the channel's valence edge is 0.53 eV above one group's measured value, and the barrier for holes is 0.34 eV above one group's measured value. This design may miss by another amount.", "quench_ps": 13.8, "partly_crystallised": false, "strongest_bragg_peak_of_the_cations": 0.272, "barriers_ev": {"electrons": 1.521, "holes": 0.963}, "r2scan_gap_at_one_k_point_ev": 2.306, "largest_force_left_ev_angstrom": 0.09, "structure_from_learned_potential": {"lattice_angstrom": [[9.567, 5.524, 0.0], [-9.567, 5.524, 0.0], [0.0, 0.0, 46.708]], "sites_fractional": [["Ga", 0.9994, 0.5037, 0.6009], ["Ga", 0.1646, 0.8345, 0.6007], ["Ga", 0.9863, 0.9918, 0.6038], ["Ga", 0.1542, 0.3269, 0.6026], ["Ga", 0.3246, 0.6601, 0.5986], ["Ga", 0.3238, 0.1579, 0.601], ["Ga", 0.4935, 0.4951, 0.5981], ["Ga", 0.6608, 0.8309, 0.6009], ["Ga", 0.4991, 0.0018, 0.5985], ["Ga", 0.6569, 0.3256, 0.5999], ["Ga", 0.829, 0.6623, 0.6011], ["Ga", 0.8316, 0.1684, 0.5997], ["N", 0.1614, 0.6685, 0.586], ["N", 0.3314, 0.9968, 0.586], ["N", 0.1553, 0.1595, 0.5888], ["N", 0.3242, 0.4912, 0.5868], ["N", 0.4935, 0.83, 0.5872], ["N", 0.4904, 0.325, 0.5863], ["N", 0.6645, 0.6663, 0.587], ["N", 0.8269, 0.998, 0.5872], ["N", 0.6655, 0.1658, 0.5856], ["N", 0.8274, 0.4942, 0.5877], ["N", 0.9943, 0.8308, 0.5879], ["N", 0.9968, 0.3378, 0.5865], ["Ga", 0.1656, 0.6672, 0.5447], ["Ga", 0.3329, 0.9996, 0.5447], ["Ga", 0.1646, 0.1656, 0.5463], ["Ga", 0.3313, 0.4978, 0.5451], ["Ga", 0.4996, 0.833, 0.5451], ["Ga", 0.4985, 0.3314, 0.5449], ["Ga", 0.6672, 0.6673, 0.5452], ["Ga", 0.8332, 0.9998, 0.5455], ["Ga", 0.6672, 0.167, 0.5445], ["Ga", 0.833, 0.4991, 0.5455], ["Ga", 0.9994, 0.8336, 0.5458], ["Ga", 0.0002, 0.3345, 0.5452], ["N", 0.0, 0.5, 0.5314], ["N", 0.1667, 0.8333, 0.5314], ["N", 0.0, 0.0, 0.5314], ["N", 0.1667, 0.3333, 0.5314], ["N", 0.3333, 0.6667, 0.5314], ["N", 0.3333, 0.1667, 0.5314], ["N", 0.5, 0.5, 0.5314], ["N", 0.6667, 0.8333, 0.5314], ["N", 0.5, 0.0, 0.5314], ["N", 0.6667, 0.3333, 0.5314], ["N", 0.8333, 0.6667, 0.5314], ["N", 0.8333, 0.1667, 0.5314], ["Ga", 0.0, 0.5, 0.4895], ["Ga", 0.1667, 0.8333, 0.4895], ["Ga", 0.0, 0.0, 0.4895], ["Ga", 0.1667, 0.3333, 0.4895], ["Ga", 0.3333, 0.6667, 0.4895], ["Ga", 0.3333, 0.1667, 0.4895], ["Ga", 0.5, 0.5, 0.4895], ["Ga", 0.6667, 0.8333, 0.4895], ["Ga", 0.5, 0.0, 0.4895], ["Ga", 0.6667, 0.3333, 0.4895], ["Ga", 0.8333, 0.6667, 0.4895], ["Ga", 0.8333, 0.1667, 0.4895], ["N", 0.1667, 0.6667, 0.4758], ["N", 0.3333, 1.0, 0.4758], ["N", 0.1667, 0.1667, 0.4758], ["N", 0.3333, 0.5, 0.4758], ["N", 0.5, 0.8333, 0.4758], ["N", 0.5, 0.3333, 0.4758], ["N", 0.6667, 0.6667, 0.4758], ["N", 0.8333, 1.0, 0.4758], ["N", 0.6667, 0.1667, 0.4758], ["N", 0.8333, 0.5, 0.4758], ["N", 0.0, 0.8333, 0.4758], ["N", 1.0, 0.3333, 0.4758], ["Ga", 0.1667, 0.6667, 0.4339], ["Ga", 0.3333, 1.0, 0.4339], ["Ga", 0.1667, 0.1667, 0.4339], ["Ga", 0.3333, 0.5, 0.4339], ["Ga", 0.5, 0.8333, 0.4339], ["Ga", 0.5, 0.3333, 0.4339], ["Ga", 0.6667, 0.6667, 0.4339], ["Ga", 0.8333, 1.0, 0.4339], ["Ga", 0.6667, 0.1667, 0.4339], ["Ga", 0.8333, 0.5, 0.4339], ["Ga", 0.0, 0.8333, 0.4339], ["Ga", 1.0, 0.3333, 0.4339], ["N", 0.0, 0.5, 0.4202], ["N", 0.1667, 0.8333, 0.4202], ["N", 0.0, 0.0, 0.4202], ["N", 0.1667, 0.3333, 0.4202], ["N", 0.3333, 0.6667, 0.4202], ["N", 0.3333, 0.1667, 0.4202], ["N", 0.5, 0.5, 0.4202], ["N", 0.6667, 0.8333, 0.4202], ["N", 0.5, 0.0, 0.4202], ["N", 0.6667, 0.3333, 0.4202], ["N", 0.8333, 0.6667, 0.4202], ["N", 0.8333, 0.1667, 0.4202], ["Ga", 0.0, 0.5, 0.3783], ["Ga", 0.1667, 0.8333, 0.3783], ["Ga", 0.0, 0.0, 0.3783], ["Ga", 0.1667, 0.3333, 0.3783], ["Ga", 0.3333, 0.6667, 0.3783], ["Ga", 0.3333, 0.1667, 0.3783], ["Ga", 0.5, 0.5, 0.3783], ["Ga", 0.6667, 0.8333, 0.3783], ["Ga", 0.5, 0.0, 0.3783], ["Ga", 0.6667, 0.3333, 0.3783], ["Ga", 0.8333, 0.6667, 0.3783], ["Ga", 0.8333, 0.1667, 0.3783], ["N", 0.1667, 0.6667, 0.3646], ["N", 0.3333, 1.0, 0.3646], ["N", 0.1667, 0.1667, 0.3646], ["N", 0.3333, 0.5, 0.3646], ["N", 0.5, 0.8333, 0.3646], ["N", 0.5, 0.3333, 0.3646], ["N", 0.6667, 0.6667, 0.3646], ["N", 0.8333, 1.0, 0.3646], ["N", 0.6667, 0.1667, 0.3646], ["N", 0.8333, 0.5, 0.3646], ["N", 0.0, 0.8333, 0.3646], ["N", 1.0, 0.3333, 0.3646], ["H", 0.3333, 1.0, 0.3427], ["H", 0.1667, 0.1667, 0.3427], ["H", 0.3333, 0.5, 0.3427], ["H", 0.5, 0.8333, 0.3427], ["H", 0.6667, 0.6667, 0.3427], ["H", 0.6667, 0.1667, 0.3427], ["H", 0.8333, 0.5, 0.3427], ["H", 0.0, 0.8333, 0.3427], ["H", 1.0, 0.3333, 0.3427], ["Ga", 0.9989, 0.4936, 0.0023], ["Ga", 0.1673, 0.834, 0.0064], ["Ga", 0.0025, 0.0025, 0.001], ["Ga", 0.1681, 0.3337, 0.0019], ["Ga", 0.3358, 0.6651, 0.9995], ["Ga", 0.3382, 0.1708, 0.9997], ["Ga", 0.5003, 0.4993, 0.0004], ["Ga", 0.6705, 0.8328, 0.999], ["Ga", 0.5007, 0.9987, 0.9982], ["Ga", 0.67, 0.3372, 0.9982], ["Ga", 0.8386, 0.6656, 0.9984], ["Ga", 0.835, 0.1644, 0.999], ["N", 0.1671, 0.6658, 0.0135], ["N", 0.3346, 0.0017, 0.0136], ["N", 0.1712, 0.1684, 0.0146], ["N", 0.3351, 0.5006, 0.0145], ["N", 0.5009, 0.8322, 0.0127], ["N", 0.5048, 0.3337, 0.0137], ["N", 0.6718, 0.6659, 0.0126], ["N", 0.8353, 0.9991, 0.0142], ["N", 0.6668, 0.1682, 0.0118], ["N", 0.8344, 0.4989, 0.014], ["N", 0.9998, 0.8333, 0.0139], ["N", 0.9995, 0.3286, 0.015], ["Ga", 0.1671, 0.6653, 0.0563], ["Ga", 0.3354, 0.0022, 0.056], ["Ga", 0.1676, 0.167, 0.0559], ["Ga", 0.3339, 0.5, 0.0559], ["Ga", 0.5006, 0.8334, 0.0549], ["Ga", 0.5012, 0.3336, 0.0554], ["Ga", 0.6676, 0.6669, 0.0549], ["Ga", 0.8333, 0.0001, 0.0555], ["Ga", 0.667, 0.1675, 0.0545], ["Ga", 0.8324, 0.4995, 0.0556], ["Ga", 0.9982, 0.8331, 0.0562], ["Ga", 0.9994, 0.3315, 0.0562], ["N", 0.0, 0.5, 0.0693], ["N", 0.1667, 0.8333, 0.0693], ["N", 0.0, 0.0, 0.0693], ["N", 0.1667, 0.3333, 0.0693], ["N", 0.3333, 0.6667, 0.0693], ["N", 0.3333, 0.1667, 0.0693], ["N", 0.5, 0.5, 0.0693], ["N", 0.6667, 0.8333, 0.0693], ["N", 0.5, 0.0, 0.0693], ["N", 0.6667, 0.3333, 0.0693], ["N", 0.8333, 0.6667, 0.0693], ["N", 0.8333, 0.1667, 0.0693], ["Ga", 0.0, 0.5, 0.1112], ["Ga", 0.1667, 0.8333, 0.1112], ["Ga", 0.0, 0.0, 0.1112], ["Ga", 0.1667, 0.3333, 0.1112], ["Ga", 0.3333, 0.6667, 0.1112], ["Ga", 0.3333, 0.1667, 0.1112], ["Ga", 0.5, 0.5, 0.1112], ["Ga", 0.6667, 0.8333, 0.1112], ["Ga", 0.5, 0.0, 0.1112], ["Ga", 0.6667, 0.3333, 0.1112], ["Ga", 0.8333, 0.6667, 0.1112], ["Ga", 0.8333, 0.1667, 0.1112], ["N", 0.1667, 0.6667, 0.1249], ["N", 0.3333, 1.0, 0.1249], ["N", 0.1667, 0.1667, 0.1249], ["N", 0.3333, 0.5, 0.1249], ["N", 0.5, 0.8333, 0.1249], ["N", 0.5, 0.3333, 0.1249], ["N", 0.6667, 0.6667, 0.1249], ["N", 0.8333, 1.0, 0.1249], ["N", 0.6667, 0.1667, 0.1249], ["N", 0.8333, 0.5, 0.1249], ["N", 0.0, 0.8333, 0.1249], ["N", 1.0, 0.3333, 0.1249], ["Ga", 0.1667, 0.6667, 0.1668], ["Ga", 0.3333, 1.0, 0.1668], ["Ga", 0.1667, 0.1667, 0.1668], ["Ga", 0.3333, 0.5, 0.1668], ["Ga", 0.5, 0.8333, 0.1668], ["Ga", 0.5, 0.3333, 0.1668], ["Ga", 0.6667, 0.6667, 0.1668], ["Ga", 0.8333, 1.0, 0.1668], ["Ga", 0.6667, 0.1667, 0.1668], ["Ga", 0.8333, 0.5, 0.1668], ["Ga", 0.0, 0.8333, 0.1668], ["Ga", 1.0, 0.3333, 0.1668], ["N", 0.0, 0.5, 0.1805], ["N", 0.1667, 0.8333, 0.1805], ["N", 0.0, 0.0, 0.1805], ["N", 0.1667, 0.3333, 0.1805], ["N", 0.3333, 0.6667, 0.1805], ["N", 0.3333, 0.1667, 0.1805], ["N", 0.5, 0.5, 0.1805], ["N", 0.6667, 0.8333, 0.1805], ["N", 0.5, 0.0, 0.1805], ["N", 0.6667, 0.3333, 0.1805], ["N", 0.8333, 0.6667, 0.1805], ["N", 0.8333, 0.1667, 0.1805], ["Ga", 0.0, 0.5, 0.2224], ["Ga", 0.1667, 0.8333, 0.2224], ["Ga", 0.0, 0.0, 0.2224], ["Ga", 0.1667, 0.3333, 0.2224], ["Ga", 0.3333, 0.6667, 0.2224], ["Ga", 0.3333, 0.1667, 0.2224], ["Ga", 0.5, 0.5, 0.2224], ["Ga", 0.6667, 0.8333, 0.2224], ["Ga", 0.5, 0.0, 0.2224], ["Ga", 0.6667, 0.3333, 0.2224], ["Ga", 0.8333, 0.6667, 0.2224], ["Ga", 0.8333, 0.1667, 0.2224], ["N", 0.1667, 0.6667, 0.2361], ["N", 0.3333, 1.0, 0.2361], ["N", 0.1667, 0.1667, 0.2361], ["N", 0.3333, 0.5, 0.2361], ["N", 0.5, 0.8333, 0.2361], ["N", 0.5, 0.3333, 0.2361], ["N", 0.6667, 0.6667, 0.2361], ["N", 0.8333, 1.0, 0.2361], ["N", 0.6667, 0.1667, 0.2361], ["N", 0.8333, 0.5, 0.2361], ["N", 0.0, 0.8333, 0.2361], ["N", 1.0, 0.3333, 0.2361], ["H", 0.3333, 1.0, 0.258], ["H", 0.1667, 0.1667, 0.258], ["H", 0.3333, 0.5, 0.258], ["H", 0.5, 0.8333, 0.258], ["H", 0.6667, 0.6667, 0.258], ["H", 0.6667, 0.1667, 0.258], ["H", 0.8333, 0.5, 0.258], ["H", 0.0, 0.8333, 0.258], ["H", 1.0, 0.3333, 0.258], ["Ti", 0.9223, 0.2756, 0.7182], ["Ti", 0.1009, 0.9536, 0.7096], ["B", 0.0791, 0.7795, 0.8154], ["O", 0.0894, 0.6032, 0.9229], ["O", 0.8198, 0.1399, 0.9605], ["B", 0.2304, 0.9832, 0.6527], ["Ti", 0.2051, 0.4222, 0.8682], ["O", 0.4556, 0.9869, 0.961], ["B", 0.3324, 0.6713, 0.691], ["O", 0.154, 0.8794, 0.8353], ["O", 0.1924, 0.6221, 0.6811], ["O", 0.1635, 0.3673, 0.8232], ["O", 0.5008, 0.1654, 0.8137], ["O", 0.2683, 0.0419, 0.777], ["Ti", 0.564, 0.496, 0.8744], ["O", 0.9826, 0.449, 0.9633], ["O", 0.2882, 0.6245, 0.6364], ["O", 0.6345, 0.8285, 0.6403], ["O", 0.5163, 0.4919, 0.6363], ["O", 0.1652, 0.8505, 0.6403], ["O", 0.7111, 0.6434, 0.7934], ["Ti", 0.1616, 0.4898, 0.9416], ["O", 0.1265, 0.5343, 0.8639], ["O", 0.956, 0.7901, 0.683], ["O", 0.822, 0.6225, 0.6404], ["O", 0.7661, 0.4124, 0.8069], ["O", 0.0965, 0.297, 0.6403], ["O", 0.2057, 0.4411, 0.908], ["O", 0.0411, 0.0207, 0.9626], ["O", 0.4284, 0.8054, 0.6835], ["O", 0.2829, 0.5024, 0.7818], ["Ti", 0.0754, 0.6708, 0.7492], ["Ti", 0.6373, 0.5033, 0.6614], ["O", 0.9597, 0.5871, 0.7151], ["Ti", 0.5516, 0.5387, 0.7195], ["O", 0.6, 0.6902, 0.7423], ["Ti", 0.7441, 0.9905, 0.9372], ["Ti", 0.3053, 0.2028, 0.7572], ["O", 0.5391, 0.0424, 0.6385], ["B", 0.5011, 0.0477, 0.8069], ["O", 0.8661, 0.9119, 0.7551], ["Ti", 0.6527, 0.2564, 0.8391], ["O", 0.0426, 0.2372, 0.866], ["O", 0.5156, 0.3797, 0.6897], ["O", 0.8315, 0.2846, 0.8478], ["B", 0.274, 0.9322, 0.7865], ["O", 0.8615, 0.1068, 0.7348], ["B", 0.0796, 0.8658, 0.8603], ["O", 0.7862, 0.3374, 0.7218], ["O", 0.3432, 0.2058, 0.9604], ["O", 0.4901, 0.487, 0.9616], ["B", 0.7089, 0.9978, 0.8097], ["O", 0.6261, 0.4064, 0.8475], ["O", 0.9611, 0.2706, 0.6818], ["B", 0.501, 0.0214, 0.9335], ["B", 0.4997, 0.1851, 0.8959], ["B", 0.8782, 0.4281, 0.791], ["O", 0.3951, 0.4172, 0.7389], ["B", 0.8161, 0.4822, 0.7141], ["O", 0.8957, 0.6603, 0.961], ["Ti", 0.5493, 0.4094, 0.9365], ["O", 0.394, 0.9326, 0.7945], ["O", 0.1768, 0.1218, 0.7304], ["O", 0.6646, 0.658, 0.6836], ["O", 0.3913, 0.4733, 0.8655], ["O", 0.9424, 0.5344, 0.7716], ["B", 0.177, 0.5997, 0.652], ["Ti", 0.0125, 0.0793, 0.8856], ["Ti", 0.9555, 0.6388, 0.6703], ["O", 0.8615, 0.0082, 0.9073], ["O", 0.2264, 0.6573, 0.744], ["Ti", 0.2662, 0.5097, 0.7429], ["O", 0.2468, 0.2743, 0.7866], ["Ti", 0.7556, 0.5757, 0.824], ["O", 0.6213, 0.5528, 0.9121], ["O", 0.1098, 0.8409, 0.7349], ["O", 0.092, 0.3783, 0.7346], ["Ti", 0.585, 0.2825, 0.7112], ["O", 0.1464, 0.7973, 0.789], ["O", 0.5611, 0.1688, 0.8723], ["O", 0.651, 0.8763, 0.7949], ["O", 0.0283, 0.9521, 0.8642], ["O", 0.6877, 0.8435, 0.9605], ["O", 0.5934, 0.9897, 0.9212], ["O", 0.9301, 0.9678, 0.7067], ["O", 0.9171, 0.9396, 0.6416], ["Ti", 0.9515, 0.2566, 0.8273], ["O", 0.6974, 0.4886, 0.7278], ["Ti", 0.7075, 0.779, 0.7726], ["O", 0.6255, 0.0553, 0.8166], ["B", 0.5807, 0.1712, 0.6532], ["O", 0.9275, 0.3373, 0.7948], ["O", 0.1544, 0.3253, 0.9615], ["Ti", 0.0268, 0.5906, 0.8866], ["O", 0.0587, 0.7639, 0.8792], ["O", 0.689, 0.3858, 0.9572], ["O", 0.1637, 0.1517, 0.9087], ["O", 0.8497, 0.4915, 0.9025], ["O", 0.725, 0.9567, 0.6866], ["B", 0.2332, 0.382, 0.7975], ["Ti", 0.8116, 0.8574, 0.6725], ["O", 0.2953, 0.1068, 0.6385], ["Ti", 0.5832, 0.9243, 0.6647], ["O", 0.4674, 0.2081, 0.7386], ["B", 0.8853, 0.9979, 0.7324], ["O", 0.9491, 0.6757, 0.8221], ["O", 0.6209, 0.2947, 0.6393], ["O", 0.5779, 0.155, 0.6822], ["O", 0.366, 0.5874, 0.7062], ["O", 0.8422, 0.1846, 0.6387], ["O", 0.7902, 0.479, 0.6822], ["O", 0.4885, 0.3046, 0.8996], ["O", 0.4492, 0.0916, 0.918], ["O", 0.2278, 0.9884, 0.6821], ["B", 0.9687, 0.2498, 0.6525], ["O", 0.6954, 0.6454, 0.8536], ["Ti", 0.8862, 0.5181, 0.9414], ["Ti", 0.176, 0.1751, 0.9466], ["O", 0.2969, 0.6233, 0.9614], ["O", 0.0408, 0.5553, 0.6414], ["O", 0.8459, 0.0702, 0.8177]]}, "structure_after_r2scan": {"lattice_angstrom": [[9.567, 5.524, 0.0], [-9.567, 5.524, 0.0], [0.0, 0.0, 46.708]], "sites_fractional": [["Ga", 0.0035, 0.5061, 0.6018], ["Ga", 0.1664, 0.8362, 0.6011], ["Ga", 0.9888, 0.9939, 0.6037], ["Ga", 0.1578, 0.3295, 0.6023], ["Ga", 0.3279, 0.6635, 0.5985], ["Ga", 0.3257, 0.1595, 0.6012], ["Ga", 0.4962, 0.4971, 0.5988], ["Ga", 0.663, 0.8326, 0.6004], ["Ga", 0.5024, 0.0046, 0.5996], ["Ga", 0.6596, 0.3279, 0.6004], ["Ga", 0.8312, 0.6649, 0.6005], ["Ga", 0.835, 0.1708, 0.6001], ["N", 0.1632, 0.6703, 0.5862], ["N", 0.3339, 0.998, 0.5864], ["N", 0.1578, 0.1614, 0.5887], ["N", 0.3275, 0.4941, 0.587], ["N", 0.4964, 0.8334, 0.5872], ["N", 0.4928, 0.3269, 0.5867], ["N", 0.6663, 0.6676, 0.5868], ["N", 0.8294, 0.0001, 0.5871], ["N", 0.668, 0.1679, 0.5861], ["N", 0.8307, 0.4963, 0.5882], ["N", 0.9971, 0.8332, 0.5878], ["N", 0.9996, 0.3402, 0.5866], ["Ga", 0.1655, 0.6673, 0.5449], ["Ga", 0.3334, 0.9996, 0.545], ["Ga", 0.1649, 0.1658, 0.5463], ["Ga", 0.3318, 0.4981, 0.5452], ["Ga", 0.4998, 0.8339, 0.5451], ["Ga", 0.4987, 0.3317, 0.5451], ["Ga", 0.6672, 0.6673, 0.5451], ["Ga", 0.8336, 0.0002, 0.5455], ["Ga", 0.6673, 0.1671, 0.5448], ["Ga", 0.8335, 0.4992, 0.5457], ["Ga", 0.9999, 0.8341, 0.5458], ["Ga", 0.0004, 0.3349, 0.5453], ["N", 0.0, 0.5, 0.5314], ["N", 0.1667, 0.8333, 0.5314], ["N", 0.0, 0.0, 0.5314], ["N", 0.1667, 0.3333, 0.5314], ["N", 0.3333, 0.6667, 0.5314], ["N", 0.3333, 0.1667, 0.5314], ["N", 0.5, 0.5, 0.5314], ["N", 0.6667, 0.8333, 0.5314], ["N", 0.5, 0.0, 0.5314], ["N", 0.6667, 0.3333, 0.5314], ["N", 0.8333, 0.6667, 0.5314], ["N", 0.8333, 0.1667, 0.5314], ["Ga", 0.0, 0.5, 0.4895], ["Ga", 0.1667, 0.8333, 0.4895], ["Ga", 0.0, 0.0, 0.4895], ["Ga", 0.1667, 0.3333, 0.4895], ["Ga", 0.3333, 0.6667, 0.4895], ["Ga", 0.3333, 0.1667, 0.4895], ["Ga", 0.5, 0.5, 0.4895], ["Ga", 0.6667, 0.8333, 0.4895], ["Ga", 0.5, 0.0, 0.4895], ["Ga", 0.6667, 0.3333, 0.4895], ["Ga", 0.8333, 0.6667, 0.4895], ["Ga", 0.8333, 0.1667, 0.4895], ["N", 0.1667, 0.6667, 0.4758], ["N", 0.3333, 1.0, 0.4758], ["N", 0.1667, 0.1667, 0.4758], ["N", 0.3333, 0.5, 0.4758], ["N", 0.5, 0.8333, 0.4758], ["N", 0.5, 0.3333, 0.4758], ["N", 0.6667, 0.6667, 0.4758], ["N", 0.8333, 1.0, 0.4758], ["N", 0.6667, 0.1667, 0.4758], ["N", 0.8333, 0.5, 0.4758], ["N", 0.0, 0.8333, 0.4758], ["N", 1.0, 0.3333, 0.4758], ["Ga", 0.1667, 0.6667, 0.4339], ["Ga", 0.3333, 1.0, 0.4339], ["Ga", 0.1667, 0.1667, 0.4339], ["Ga", 0.3333, 0.5, 0.4339], ["Ga", 0.5, 0.8333, 0.4339], ["Ga", 0.5, 0.3333, 0.4339], ["Ga", 0.6667, 0.6667, 0.4339], ["Ga", 0.8333, 1.0, 0.4339], ["Ga", 0.6667, 0.1667, 0.4339], ["Ga", 0.8333, 0.5, 0.4339], ["Ga", 0.0, 0.8333, 0.4339], ["Ga", 1.0, 0.3333, 0.4339], ["N", 0.0, 0.5, 0.4202], ["N", 0.1667, 0.8333, 0.4202], ["N", 0.0, 0.0, 0.4202], ["N", 0.1667, 0.3333, 0.4202], ["N", 0.3333, 0.6667, 0.4202], ["N", 0.3333, 0.1667, 0.4202], ["N", 0.5, 0.5, 0.4202], ["N", 0.6667, 0.8333, 0.4202], ["N", 0.5, 0.0, 0.4202], ["N", 0.6667, 0.3333, 0.4202], ["N", 0.8333, 0.6667, 0.4202], ["N", 0.8333, 0.1667, 0.4202], ["Ga", 0.0, 0.5, 0.3783], ["Ga", 0.1667, 0.8333, 0.3783], ["Ga", 0.0, 0.0, 0.3783], ["Ga", 0.1667, 0.3333, 0.3783], ["Ga", 0.3333, 0.6667, 0.3783], ["Ga", 0.3333, 0.1667, 0.3783], ["Ga", 0.5, 0.5, 0.3783], ["Ga", 0.6667, 0.8333, 0.3783], ["Ga", 0.5, 0.0, 0.3783], ["Ga", 0.6667, 0.3333, 0.3783], ["Ga", 0.8333, 0.6667, 0.3783], ["Ga", 0.8333, 0.1667, 0.3783], ["N", 0.1667, 0.6667, 0.3646], ["N", 0.3333, 1.0, 0.3646], ["N", 0.1667, 0.1667, 0.3646], ["N", 0.3333, 0.5, 0.3646], ["N", 0.5, 0.8333, 0.3646], ["N", 0.5, 0.3333, 0.3646], ["N", 0.6667, 0.6667, 0.3646], ["N", 0.8333, 1.0, 0.3646], ["N", 0.6667, 0.1667, 0.3646], ["N", 0.8333, 0.5, 0.3646], ["N", 0.0, 0.8333, 0.3646], ["N", 1.0, 0.3333, 0.3646], ["H", 0.3333, 1.0, 0.3427], ["H", 0.1667, 0.1667, 0.3427], ["H", 0.3333, 0.5, 0.3427], ["H", 0.5, 0.8333, 0.3427], ["H", 0.6667, 0.6667, 0.3427], ["H", 0.6667, 0.1667, 0.3427], ["H", 0.8333, 0.5, 0.3427], ["H", 0.0, 0.8333, 0.3427], ["H", 1.0, 0.3333, 0.3427], ["Ga", 0.0001, 0.4946, 0.0018], ["Ga", 0.1673, 0.8338, 0.0061], ["Ga", 0.0021, 0.004, 0.0009], ["Ga", 0.1696, 0.3357, 0.0018], ["Ga", 0.3382, 0.667, 0.9996], ["Ga", 0.3372, 0.1691, 0.9996], ["Ga", 0.5015, 0.4979, 0.9988], ["Ga", 0.6717, 0.8353, 0.9983], ["Ga", 0.5051, 0.0048, 0.9991], ["Ga", 0.6734, 0.3395, 0.9973], ["Ga", 0.8421, 0.6682, 0.9982], ["Ga", 0.8369, 0.1662, 0.9994], ["N", 0.1685, 0.6662, 0.0135], ["N", 0.3351, 0.0008, 0.0137], ["N", 0.1712, 0.1695, 0.0147], ["N", 0.3387, 0.502, 0.0141], ["N", 0.5028, 0.8358, 0.0125], ["N", 0.506, 0.3332, 0.0131], ["N", 0.6722, 0.6665, 0.0115], ["N", 0.8348, 0.9998, 0.0144], ["N", 0.6717, 0.1726, 0.0127], ["N", 0.8368, 0.5013, 0.0139], ["N", 0.0017, 0.8361, 0.0141], ["N", 0.0016, 0.3308, 0.015], ["Ga", 0.167, 0.6652, 0.0561], ["Ga", 0.3352, 0.002, 0.056], ["Ga", 0.1673, 0.1672, 0.0558], ["Ga", 0.3345, 0.5, 0.0556], ["Ga", 0.501, 0.8341, 0.0548], ["Ga", 0.5015, 0.3336, 0.0549], ["Ga", 0.6674, 0.6667, 0.0543], ["Ga", 0.8331, 0.0001, 0.0555], ["Ga", 0.6681, 0.1687, 0.0547], ["Ga", 0.8326, 0.4996, 0.0554], ["Ga", 0.9983, 0.8336, 0.0562], ["Ga", 0.9996, 0.3318, 0.0561], ["N", 0.0, 0.5, 0.0693], ["N", 0.1667, 0.8333, 0.0693], ["N", 0.0, 0.0, 0.0693], ["N", 0.1667, 0.3333, 0.0693], ["N", 0.3333, 0.6667, 0.0693], ["N", 0.3333, 0.1667, 0.0693], ["N", 0.5, 0.5, 0.0693], ["N", 0.6667, 0.8333, 0.0693], ["N", 0.5, 0.0, 0.0693], ["N", 0.6667, 0.3333, 0.0693], ["N", 0.8333, 0.6667, 0.0693], ["N", 0.8333, 0.1667, 0.0693], ["Ga", 0.0, 0.5, 0.1112], ["Ga", 0.1667, 0.8333, 0.1112], ["Ga", 0.0, 0.0, 0.1112], ["Ga", 0.1667, 0.3333, 0.1112], ["Ga", 0.3333, 0.6667, 0.1112], ["Ga", 0.3333, 0.1667, 0.1112], ["Ga", 0.5, 0.5, 0.1112], ["Ga", 0.6667, 0.8333, 0.1112], ["Ga", 0.5, 0.0, 0.1112], ["Ga", 0.6667, 0.3333, 0.1112], ["Ga", 0.8333, 0.6667, 0.1112], ["Ga", 0.8333, 0.1667, 0.1112], ["N", 0.1667, 0.6667, 0.1249], ["N", 0.3333, 1.0, 0.1249], ["N", 0.1667, 0.1667, 0.1249], ["N", 0.3333, 0.5, 0.1249], ["N", 0.5, 0.8333, 0.1249], ["N", 0.5, 0.3333, 0.1249], ["N", 0.6667, 0.6667, 0.1249], ["N", 0.8333, 1.0, 0.1249], ["N", 0.6667, 0.1667, 0.1249], ["N", 0.8333, 0.5, 0.1249], ["N", 0.0, 0.8333, 0.1249], ["N", 1.0, 0.3333, 0.1249], ["Ga", 0.1667, 0.6667, 0.1668], ["Ga", 0.3333, 1.0, 0.1668], ["Ga", 0.1667, 0.1667, 0.1668], ["Ga", 0.3333, 0.5, 0.1668], ["Ga", 0.5, 0.8333, 0.1668], ["Ga", 0.5, 0.3333, 0.1668], ["Ga", 0.6667, 0.6667, 0.1668], ["Ga", 0.8333, 1.0, 0.1668], ["Ga", 0.6667, 0.1667, 0.1668], ["Ga", 0.8333, 0.5, 0.1668], ["Ga", 0.0, 0.8333, 0.1668], ["Ga", 1.0, 0.3333, 0.1668], ["N", 0.0, 0.5, 0.1805], ["N", 0.1667, 0.8333, 0.1805], ["N", 0.0, 0.0, 0.1805], ["N", 0.1667, 0.3333, 0.1805], ["N", 0.3333, 0.6667, 0.1805], ["N", 0.3333, 0.1667, 0.1805], ["N", 0.5, 0.5, 0.1805], ["N", 0.6667, 0.8333, 0.1805], ["N", 0.5, 0.0, 0.1805], ["N", 0.6667, 0.3333, 0.1805], ["N", 0.8333, 0.6667, 0.1805], ["N", 0.8333, 0.1667, 0.1805], ["Ga", 0.0, 0.5, 0.2224], ["Ga", 0.1667, 0.8333, 0.2224], ["Ga", 0.0, 0.0, 0.2224], ["Ga", 0.1667, 0.3333, 0.2224], ["Ga", 0.3333, 0.6667, 0.2224], ["Ga", 0.3333, 0.1667, 0.2224], ["Ga", 0.5, 0.5, 0.2224], ["Ga", 0.6667, 0.8333, 0.2224], ["Ga", 0.5, 0.0, 0.2224], ["Ga", 0.6667, 0.3333, 0.2224], ["Ga", 0.8333, 0.6667, 0.2224], ["Ga", 0.8333, 0.1667, 0.2224], ["N", 0.1667, 0.6667, 0.2361], ["N", 0.3333, 1.0, 0.2361], ["N", 0.1667, 0.1667, 0.2361], ["N", 0.3333, 0.5, 0.2361], ["N", 0.5, 0.8333, 0.2361], ["N", 0.5, 0.3333, 0.2361], ["N", 0.6667, 0.6667, 0.2361], ["N", 0.8333, 1.0, 0.2361], ["N", 0.6667, 0.1667, 0.2361], ["N", 0.8333, 0.5, 0.2361], ["N", 0.0, 0.8333, 0.2361], ["N", 1.0, 0.3333, 0.2361], ["H", 0.3333, 1.0, 0.258], ["H", 0.1667, 0.1667, 0.258], ["H", 0.3333, 0.5, 0.258], ["H", 0.5, 0.8333, 0.258], ["H", 0.6667, 0.6667, 0.258], ["H", 0.6667, 0.1667, 0.258], ["H", 0.8333, 0.5, 0.258], ["H", 0.0, 0.8333, 0.258], ["H", 1.0, 0.3333, 0.258], ["Ti", 0.9353, 0.2896, 0.718], ["Ti", 0.1132, 0.9649, 0.7105], ["B", 0.101, 0.79, 0.8177], ["O", 0.1086, 0.6242, 0.9238], ["O", 0.8273, 0.1482, 0.9607], ["B", 0.2329, 0.9852, 0.6533], ["Ti", 0.221, 0.4454, 0.8682], ["O", 0.487, 0.0452, 0.9627], ["B", 0.3489, 0.668, 0.6918], ["O", 0.1743, 0.8992, 0.8359], ["O", 0.2095, 0.609, 0.6822], ["O", 0.1782, 0.3829, 0.8249], ["O", 0.5144, 0.184, 0.8117], ["O", 0.2742, 0.049, 0.7778], ["Ti", 0.5798, 0.5186, 0.8742], ["O", 0.9931, 0.4597, 0.9627], ["O", 0.3014, 0.6408, 0.6365], ["O", 0.6395, 0.8323, 0.6397], ["O", 0.5242, 0.5, 0.6369], ["O", 0.1623, 0.851, 0.6411], ["O", 0.7553, 0.6768, 0.7954], ["Ti", 0.1729, 0.5022, 0.9416], ["O", 0.147, 0.5612, 0.865], ["O", 0.9664, 0.8008, 0.6842], ["O", 0.8302, 0.6342, 0.6401], ["O", 0.7811, 0.4287, 0.8072], ["O", 0.1069, 0.3099, 0.6402], ["O", 0.2166, 0.4525, 0.9084], ["O", 0.0208, 0.0249, 0.9622], ["O", 0.4404, 0.8032, 0.6847], ["O", 0.2952, 0.5143, 0.7831], ["Ti", 0.0873, 0.6797, 0.7485], ["Ti", 0.6438, 0.5126, 0.6626], ["O", 0.9742, 0.597, 0.7149], ["Ti", 0.5583, 0.5491, 0.7211], ["O", 0.6219, 0.7017, 0.7445], ["Ti", 0.75, 0.0023, 0.9369], ["Ti", 0.3163, 0.2126, 0.7588], ["O", 0.5454, 0.0475, 0.6399], ["B", 0.5157, 0.0656, 0.8055], ["O", 0.886, 0.9354, 0.7561], ["Ti", 0.6641, 0.275, 0.8375], ["O", 0.0529, 0.2591, 0.8674], ["O", 0.5243, 0.3921, 0.6914], ["O", 0.8401, 0.3003, 0.8483], ["B", 0.2843, 0.9416, 0.7872], ["O", 0.8693, 0.1196, 0.734], ["B", 0.1041, 0.8942, 0.8611], ["O", 0.7997, 0.3494, 0.7213], ["O", 0.32, 0.184, 0.961], ["O", 0.489, 0.4672, 0.9602], ["B", 0.723, 0.0149, 0.8099], ["O", 0.6396, 0.4268, 0.8469], ["O", 0.9722, 0.2805, 0.6817], ["B", 0.539, 0.0761, 0.9358], ["B", 0.524, 0.2228, 0.8938], ["B", 0.8946, 0.4441, 0.7917], ["O", 0.4101, 0.427, 0.742], ["B", 0.8288, 0.4944, 0.7137], ["O", 0.9121, 0.6746, 0.9616], ["Ti", 0.5596, 0.4039, 0.9343], ["O", 0.4086, 0.9473, 0.7942], ["O", 0.1924, 0.1342, 0.731], ["O", 0.6776, 0.67, 0.6838], ["O", 0.4107, 0.5062, 0.8659], ["O", 0.9563, 0.5485, 0.7719], ["B", 0.1892, 0.6019, 0.653], ["Ti", 0.0185, 0.0941, 0.8848], ["Ti", 0.9621, 0.6525, 0.6684], ["O", 0.8656, 0.0202, 0.9064], ["O", 0.24, 0.6666, 0.7435], ["Ti", 0.2774, 0.5183, 0.7443], ["O", 0.2532, 0.2836, 0.7878], ["Ti", 0.7834, 0.5964, 0.826], ["O", 0.6417, 0.5575, 0.9126], ["O", 0.119, 0.8519, 0.7363], ["O", 0.1047, 0.3858, 0.7353], ["Ti", 0.5963, 0.295, 0.7127], ["O", 0.161, 0.8055, 0.7907], ["O", 0.5671, 0.1834, 0.8709], ["O", 0.6673, 0.8921, 0.7956], ["O", 0.0418, 0.9724, 0.8626], ["O", 0.684, 0.8521, 0.9598], ["O", 0.6027, 0.0157, 0.9221], ["O", 0.9439, 0.9815, 0.7073], ["O", 0.9274, 0.9481, 0.642], ["Ti", 0.9624, 0.2715, 0.8289], ["O", 0.7117, 0.5003, 0.728], ["Ti", 0.7318, 0.7992, 0.7738], ["O", 0.6422, 0.0774, 0.8149], ["B", 0.5862, 0.1781, 0.6542], ["O", 0.9448, 0.3546, 0.7961], ["O", 0.159, 0.334, 0.9618], ["Ti", 0.0549, 0.6272, 0.8874], ["O", 0.0977, 0.8076, 0.8826], ["O", 0.7068, 0.3998, 0.9573], ["O", 0.1648, 0.158, 0.9086], ["O", 0.8746, 0.5228, 0.9014], ["O", 0.735, 0.9627, 0.6863], ["B", 0.2441, 0.3934, 0.7988], ["Ti", 0.8254, 0.8672, 0.6733], ["O", 0.298, 0.1072, 0.6387], ["Ti", 0.5905, 0.9243, 0.6645], ["O", 0.4811, 0.2206, 0.7408], ["B", 0.899, 0.0143, 0.7325], ["O", 0.978, 0.6798, 0.8272], ["O", 0.6267, 0.3006, 0.6398], ["O", 0.5827, 0.1679, 0.6832], ["O", 0.3886, 0.5907, 0.7082], ["O", 0.8514, 0.1898, 0.6389], ["O", 0.8012, 0.4919, 0.682], ["O", 0.4864, 0.3248, 0.8945], ["O", 0.5227, 0.1813, 0.9222], ["O", 0.237, 0.9927, 0.6827], ["B", 0.9786, 0.2587, 0.6525], ["O", 0.7232, 0.6676, 0.8553], ["Ti", 0.9012, 0.5349, 0.9408], ["Ti", 0.1655, 0.1753, 0.9469], ["O", 0.3118, 0.6342, 0.9613], ["O", 0.0521, 0.5611, 0.643], ["O", 0.8579, 0.0851, 0.8196]]}, "definitions": "The barrier for holes is the channel's valence edge less the insulator's, and that for electrons is the insulator's conduction edge less the channel's. By our own rule, the glass's valence edge passes over one filled level for every 20 anions, which in oxides usually puts it 0.2 to 0.7 eV under the highest, and with nitrogen can put it further. Its conduction edge passes over up to as many empty levels that are spread over fewer than ten atoms.", "run_times": ["r²SCAN and HSE06 on the channel's crystal (4 atoms): 11 s on 16 vCPUs (Intel Xeon).", "melt, quench and vibrations of the glass with PET-MAD, 6 runs (112 atoms): 1,179 to 2,327 s each on 4 vCPUs (AMD EPYC, Intel Xeon).", "r²SCAN relaxation of the glass in the DFT code, 6 runs (112 atoms): 218 to 705 s each on 16 vCPUs (AMD EPYC, Intel Xeon).", "levels of the glass in the DFT code, once with HSE06 and twice with dielectric-dependent PBE0, 6 runs (112 atoms): 315 to 599 s each on 16 vCPUs (AMD EPYC).", "melt and quench of the insulator on the channel with PET-MAD, 10 runs (289 atoms): 810 to 5,289 s each on 16 vCPUs (AMD EPYC, Intel Xeon).", "r²SCAN relaxation of the stack in the DFT code, 10 runs (379 atoms): 434 to 1,905 s each on 16 vCPUs (Intel Xeon)."]}